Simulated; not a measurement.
{"formula": "Tl3OBr", "space_group": "P6_3/mmc", "property": "relaxed structure and formation energy", "method": {"name": "r²SCAN+rVV10", "program": "our DFT code"}, "notes": ["A learned potential took the relaxation's first steps, and DFT finished it. No distortion of lower symmetry was looked for, except any that an order of spins or orbitals brings, so the crystal may be unstable against one.", "The values with spin–orbit coupling rest on a further run, with no atom moved. All the others leave it out. In our tests on six compounds, our DFT code and VASP differed by 0.01 eV per atom on average in the coupling's effect on the formation energy.", "The hull is built from a list of measured and predicted phases of these elements, in the same method. Most of those were relaxed by a learned potential and then loosely by DFT, which in a few left the potential's cell as it was.", "Without spin–orbit coupling, which lowers free atoms of Tl, Pb, Bi and Po, the cohesive energy is too high.", "The formation energy is relative to hcp Tl, O₂ molecules and solid Br₂.", "Our list of phases has no other structure of this formula, so none was compared.", "The gap in r²SCAN+rVV10 is typically 20 to 30% too narrow, by our tests.", "With spin–orbit coupling a gap in r²SCAN+rVV10 is usually too narrow, so it needn't be nearer the real one than the gap without."], "structure": {"cell": {"a": 6.972, "c": 6.297}, "sites": [["Tl", "6h", 0.8357, 0.6714, 0.25], ["O", "2a", 0, 0, 0], ["Br", "2c", "1/3", "2/3", 0.25]], "relaxed_in": "r²SCAN+rVV10", "before_relaxation": {"source": "a calculated one, made by putting other elements into a structure from the Materials Project or the Crystallography Open Database and relaxing it with the learned potential PET-OMat", "space_group": "P6_3/mmc", "cell": {"a": 7.174, "c": 6.542}, "sites": [["Tl", "6h", 0.8384, 0.6768, 0.25], ["O", "2a", 0, 0, 0], ["Br", "2c", "1/3", "2/3", 0.25]]}}, "values": {"formation_energy_eV_per_atom": -0.78, "energy_above_hull_meV_per_atom": 10, "cohesive_energy_eV_per_atom": 3.06, "band_gap_eV": 1.51, "gap_is_direct": true, "least_direct_gap_eV": 1.51, "density_g_per_cm3": 8.88, "volume_Å3_per_atom": 26.51, "magnetic_order": "none", "formation_energy_with_spin_orbit_eV_per_atom": -0.698, "band_gap_with_spin_orbit_eV": 1.3, "least_direct_gap_with_spin_orbit_eV": 1.3, "dimensions_of_bonding": 3, "is_polar": false, "nearest_neighbours_Å": {"Tl–O": 2.53, "Tl–Br": 3.49}, "neighbours": {"Tl": "2 O at 2.53 Å (77° apart), 8 Tl (2 at 3.44, 2 at 3.53 and 4 at 3.72 Å) and 4 Br (2 at 3.49 and 2 at 3.75 Å) [TlO₂Br₄ octahedron, angles 77 to 114°]", "O": "6 Tl at 2.53 Å", "Br": "12 Tl (6 at 3.49 and 6 at 3.75 Å)"}, "lowest_mixture_of_other_formulas": [{"formula": "Tl2O", "space_group": "R-3m", "share_of_atoms": 0.6, "formation_energy_eV_per_atom": -0.68, "structure_is_from": "the Materials Project"}, {"formula": "TlBr", "space_group": "Pm-3m", "share_of_atoms": 0.4, "formation_energy_eV_per_atom": -0.954, "structure_is_from": "the Materials Project"}], "energy_above_that_mixture_meV_per_atom": 10}, "notes_on_the_results": {"notes": ["Through its 2 O and 4 Br, Tl shares faces with 8 Tl, edges with 4 Tl, and corners with 22 Tl (Tl–O/Br–Tl 114 to 180°).", "The relaxed crystal is itself among the listed phases, one from OQMD.", "No moments survive from a start with parallel spins.", "The band gap is direct, at M."], "on_the_method": {"known_error": "On compounds with a large volume per atom in our tests, it missed measured formation enthalpies by 0.06 eV per atom and volumes by 1.7% on average. Its competing phases and elements may have used any of our builds. Put on one zero, their energies agreed within 0.13 meV per atom in nine of ten, but about one magnetic run in fifty ended in another state."}}, "run_times": {"relaxation_and_ground_state": ["Our DFT code, r²SCAN+rVV10 single point, 2 runs (10 atoms): 5 s (36 k-points) and 9 s (4×4×4 k-mesh, spin-polarised) on 4 vCPUs (Intel Xeon).", "Our DFT code, r²SCAN+rVV10 relaxation (10 atoms, 4×4×4 k-mesh, 6 steps): 14 s on 4 vCPUs (Intel Xeon).", "Our DFT code, r²SCAN+rVV10 relaxation (10 atoms, 162 k-points, 2 steps): 3 s on 16 vCPUs (AMD EPYC).", "Our DFT code, r²SCAN+rVV10 single point with band energies, 2 runs (10 atoms, 4×4×4 k-mesh): 7 s (bands at 8 k-points) and 12 s (bands at 41 k-points) on 4 vCPUs (Intel Xeon).", "Our DFT code, r²SCAN+rVV10+SOC single point with band energies, 2 runs (10 atoms, 36 k-points): 9 s (with a search for the band edges over many further k-points) and 10 s (bands at 8 k-points) on 16 vCPUs (Intel Xeon).", "Together these used 9.0 vCPU-minutes."]}}